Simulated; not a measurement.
{"formula": "MnCu5Ge2", "space_group": "P4/mmm", "property": "relaxed structure and formation energy", "method": {"name": "r²SCAN", "program": "dft", "known_error": "On magnetic metals in our tests, it missed measured formation enthalpies by 0.08 eV per atom and volumes by 2% on average. Its competing phases and elements may have used any of our builds. Put on one zero, their energies agreed within 0.13 meV per atom in nine of ten, but about one magnetic run in fifty ended in another state."}, "notes": ["The hull is built from a list of measured and predicted phases of these elements, in the same method. Most of those were relaxed by a learned potential and then loosely by DFT, which in a few left the potential's cell as it was.", "In our tests the cohesive energies of 22 transition metals missed by 0.4 eV per atom on average, and a compound carries its elements' errors in proportion.", "The states at the Fermi level are averaged over about 0.1 eV.", "A label such as Cu1 counts that element's sites, in the structure's order.", "The formation energy is relative to antiferromagnetic δ-Mn (lower in r²SCAN than its usual form), fcc Cu and diamond Ge.", "Our list of phases has no other structure of this formula, so none was compared.", "r²SCAN can give a metal moments that are too large, or that the real one lacks, and can choose the wrong order."], "caution": "Some of these results are doubtful; see the notes after them.", "values": {"formation_energy_eV_per_atom": 0.013, "energy_above_hull_meV_per_atom": 57, "cohesive_energy_eV_per_atom": 3.79, "band_gap_eV": 0.0, "states_at_fermi_level_per_eV_per_atom": 0.29, "unenhanced_sommerfeld_coefficient_mJ_per_K2_per_mol_of_atoms": 0.69, "density_g_per_cm3": 8.43, "volume_Å3_per_atom": 12.75, "magnetic_order": "antiferromagnetic", "kind_of_order_is_decided_in_this_method": true, "net_moment_μB_per_formula_unit": 0.0, "dimensions_of_bonding": 3, "is_polar": false, "nearest_neighbours_Å": {"Cu–Cu": 2.59, "Cu–Ge": 2.59, "Mn–Ge": 2.61}, "neighbours": {"Mn": "4 Ge at 2.61 Å and 8 Cu at 2.67 Å [cuboctahedron]", "Cu1": "8 Cu at 2.59 Å and 4 Ge at 2.61 Å [cuboctahedron]", "Cu2": "6 Cu (2 at 2.59 and 4 at 2.61 Å), 4 Ge (2 at 2.59 and 2 at 2.67 Å) and 2 Mn at 2.67 Å [cuboctahedron]", "Ge1": "12 Cu (8 at 2.59 and 4 at 2.61 Å) [cuboctahedron]", "Ge2": "4 Mn at 2.61 Å and 8 Cu at 2.67 Å [cuboctahedron]"}, "shortest_distances_of_other_pairs_Å": {"Mn–Mn": 3.7, "Ge–Ge": 3.7}, "lowest_mixture_of_other_formulas": [{"formula": "Cu", "share_of_atoms": 0.5}, {"formula": "MnCuGe", "space_group": "P4/nmm", "share_of_atoms": 0.375, "formation_energy_eV_per_atom": -0.119, "structure_is_from": "our own calculations"}, {"formula": "Ge", "share_of_atoms": 0.125}], "energy_above_that_mixture_meV_per_atom": 57}, "structure": {"cell": {"a": 3.697, "c": 7.464}, "sites": [["Mn", "1a", 0, 0, 0], ["Cu", "1d", 0.5, 0.5, 0.5], ["Cu", "4i", 0, 0.5, 0.2577], ["Ge", "1b", 0, 0, 0.5], ["Ge", "1c", 0.5, 0.5, 0]], "relaxed_in": "r²SCAN", "before_relaxation": {"source": "a calculated one from the Open Quantum Materials Database", "space_group": "P4/mmm", "cell": {"a": 3.97, "c": 6.634}, "sites": [["Mn", "1a", 0, 0, 0], ["Cu", "1d", 0.5, 0.5, 0.5], ["Cu", "4i", 0, 0.5, 0.2572], ["Ge", "1b", 0, 0, 0.5], ["Ge", "1c", 0.5, 0.5, 0]]}}, "notes_on_the_results": {"notes": ["DFT reaches this structure both by itself and after a learned potential has taken the relaxation's first steps. No distortion of lower symmetry was looked for, except any that an order of spins or orbitals brings, so the crystal may be unstable against one.", "The crystal's relaxation moved far from the starting structure.", "In its magnetic order, a distortion shifts atoms by up to 0.02 Å, which is averaged out in the structure that is given."]}, "run_times": {"relaxation_and_ground_state": ["The learned potential PET-OMat, first guess at the structure, which DFT may not use (8 atoms): 13 s on 4 vCPUs (AMD EPYC).", "r²SCAN single point, 13 runs (spin-polarised): from 9 s (8 atoms, 96 k-points) to 47 s (16 atoms, 200 k-points, light settings) on 4 vCPUs, summing to 5.1 min.", "r²SCAN single point, 9 runs (spin-polarised): from 10 s (16 atoms, 256 k-points, light settings) to 64 s (32 atoms, 242 k-points) on 16 vCPUs (AMD EPYC), summing to 3.6 min.", "r²SCAN relaxation, 5 runs (spin-polarised): from 8 s (8 atoms, 384 k-points, 6 steps) to 1.8 min (32 atoms, 242 k-points, 5 steps) on 16 vCPUs (AMD EPYC), summing to 3.4 min.", "r²SCAN relaxation, 2 runs (8 atoms, spin-polarised): 14 s (150 k-points, 4 steps) and 21 s (128 k-points, 7 steps) on 4 vCPUs (AMD EPYC).", "r²SCAN relaxation, 2 runs (16 atoms, spin-polarised): 3.8 min (196 k-points, 4 steps) and 5.4 min (484 k-points, 6 steps) on 16 vCPUs.", "r²SCAN single point, 2 runs (16 atoms, 484 k-points, spin-polarised): 60 to 85 s each on 16 vCPUs (AMD EPYC).", "r²SCAN single point with band energies (32 atoms, 242 k-points, bands at 96 k-points, spin-polarised): 1.7 min on 16 vCPUs (AMD EPYC).", "Together these used 5.8 vCPU-hours."]}}